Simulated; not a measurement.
{"formula": "CuFeF6", "space_group": "R-3", "property": "dielectric response", "method": {"name": "r²SCAN+U (U = 2.5 eV on Fe) finite displacements for the vibrations and the Born charges, by forces and Berry phases, and HSE06 perturbation theory for the electronic permittivity, at 0 K, in its magnetic order", "program": "dft", "known_error": "In our tests of this method on magnetic insulators in which HSE06 gave a value, most of them with a U, the electronic permittivity was typically 5% from the measured one (12 crystals, whose mean errors reached 10%), and the static one typically 7% (15, many measured at room temperature, whose mean errors reached 21%)."}, "notes": ["Perturbation theory here doesn't take r²SCAN with spin, so the electronic permittivity is HSE06's, on the same structure.", "The indices and the reflectance, at normal incidence, hold well below the gap and above the vibrations, and the polarisability is by Clausius and Mossotti's relation. A single permittivity is a mean over directions, and the single index and the reflectance follow from the mean electronic permittivity. The principal indices are listed lowest first, and the birefringence is their spread.", "Tensors have x along a and y in the plane of a and b, and a Born tensor is that of the atom at its site's listed position, with a row for each direction of the field.", "The listed frequencies are harmonic, at Γ and transverse, with each degenerate set given once. Stability away from Γ wasn't calculated.", "The remaining notes are on the crystal's structure and ground state.", "r²SCAN+U can choose the wrong magnetic order, or give one to a crystal that really has none."], "caution": "The crystal's structure or ground state is in some doubt; see the notes after the results.", "structure": {"cell": {"a": 4.998, "c": 13.205}, "sites": [["Cu", "3a", 0, 0, 0], ["Fe", "3b", 0, 0, 0.5], ["F", "18f", 0.0036, 0.3873, 0.7494]], "relaxed_in": "r²SCAN+U (U = 2.5 eV on Fe)", "starting_structure": "a calculated one from the Alexandria database"}, "values": {"static_permittivity": 7.69, "electronic_permittivity": 3.51, "ionic_permittivity": 4.18, "refractive_index": 1.87, "principal_refractive_indices": [1.855, 1.855, 1.909], "birefringence": 0.054, "reflectance_below_the_gap": 0.092, "electronic_polarisability_Å3_per_formula_unit": 10.4, "static_permittivity_tensor": [[7.38, 0, 0], [0, 7.38, 0], [0, 0, 8.29]], "electronic_permittivity_tensor": [[3.44, 0, 0], [0, 3.44, 0], [0, 0, 3.64]], "born_charges_e": [{"site": "Cu", "mean": 2.95, "tensor": [[2.88, 0.72, 0], [-0.72, 2.88, 0], [0, 0, 3.08]]}, {"site": "Fe", "mean": 4.29, "tensor": [[4.17, -0.53, 0], [0.53, 4.17, 0], [0, 0, 4.53]]}, {"site": "F", "mean": -1.21, "tensor": [[-1.42, -0.54, 0.83], [-0.47, -0.93, 0.45], [0.77, 0.55, -1.27]]}], "infrared_active_frequencies_cm-1": [189, 213, 236, 241, 375, 380, 516, 525], "permittivity_that_each_adds": [0.14, 0.27, 1.18, 0.6, 0.31, 0.02, 0.66, 1.0], "other_optical_frequencies_cm-1": [129, 211, 280, 305, 452, 581], "highest_polar_longitudinal_frequency_cm-1": 655}, "ground_state": {"method": "r²SCAN+U", "program": "dft", "energy_above_hull_meV_per_atom": 0, "magnetic_order": "ferrimagnetic"}, "notes_on_the_results": {"notes": ["Of the 4.18 that the ions add to the mean permittivity, 1.18 comes from the vibration at 236 cm⁻¹ (kinetic energy 45% F, 33% Fe and 22% Cu), 1.00 from that at 525 cm⁻¹ (85% F) and 0.66 from that at 516 cm⁻¹ (83% F and 11% Cu). The lowest vibration that adds 0.1 or more is at 189 cm⁻¹ (96% F), and adds 0.14. The polar vibrations' mean frequency, weighted by what each adds and taken over inverse squares, is 290 cm⁻¹.", "The lowest optical vibration's kinetic energy is 100% F, and the highest one's 100% F.", "The structure's symmetry forbids piezoelectricity.", "For comparison, the crystal was relaxed again and calculated wholly in PBEsol, with a U of 7 eV on Cu and 3.5 eV on Fe. Its volume there is 3.1% larger. Its gap on the k-mesh is then 0.95 eV. That gives a mean electronic permittivity of 7.36 and a static one of 12.2, with the lowest vibration at 105 cm⁻¹. That relaxation, and any run in PBEsol with phonons or Berry phases, count in this record's times, but not in its values.", "The remaining notes are on the crystal's structure and ground state.", "The crystal has moments on Cu, which has no U, and in our tests on such compounds the gap in r²SCAN+U was typically a third of HSE06's."]}, "run_times": {"this_property": ["r²SCAN+U finite-difference Γ-point phonons with their ground state (8 atoms, 196 k-points, spin-polarised): 49 s on 16 vCPUs (AMD EPYC).", "r²SCAN+U single point with Berry-phase polarisation (8 atoms, 6×6×6 k-mesh, spin-polarised): 9 s on 4 vCPUs (AMD EPYC).", "r²SCAN+U single point with Berry-phase polarisation, 8 runs (8 atoms, 6×6×6 k-mesh, spin-polarised): 9 to 13 s each on 16 vCPUs (AMD EPYC), summing to 87 s.", "HSE06 single point (8 atoms, 4×4×4 k-mesh, spin-polarised): 16 s on 16 vCPUs (AMD EPYC).", "HSE06 DFPT permittivity and Born charges with their ground state (8 atoms, 4×4×4 k-mesh, further k-points of its own for the field's response, spin-polarised): 2.4 min on 16 vCPUs (AMD EPYC).", "PBEsol+U single point, 3 runs (8 atoms, spin-polarised): from 5 s (98 k-points) to 13 s (8×8×8 k-mesh) on 4 vCPUs (AMD EPYC), summing to 28 s.", "PBEsol+U relaxation, 2 runs (8 atoms, spin-polarised): 11 s (98 k-points, 6 steps) and 11 s (6×6×6 k-mesh, 2 steps) on 4 vCPUs (AMD EPYC).", "PBEsol+U single point with band energies (8 atoms, 432 k-points, bands at 250 k-points, spin-polarised): 9 s on 16 vCPUs (AMD EPYC).", "PBEsol+U single point with band energies, 2 runs (8 atoms, 432 k-points, spin-polarised): 11 s (bands at 15 k-points) and 15 s (bands at 57 k-points) on 4 vCPUs (AMD EPYC).", "PBEsol+U DFPT Γ-point phonons, permittivity and Born charges with their ground state (8 atoms, 6×6×6 k-mesh, further k-points of its own for the field's response, spin-polarised): 60 s on 16 vCPUs (AMD EPYC).", "Together these used 1.7 vCPU-hours."]}}